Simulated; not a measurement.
{"title": "Dissociative adsorption, on a free monolayer of h-BN: H₂O dissociates at a bond to H", "sort": "dissociative adsorption", "process": "Steps of this sort occur in chemical vapour and atomic layer deposition. These molecules and this surface are one of many combinations that were calculated for comparison, and need not be a working process.", "equation": "H₂O → OH* + H*", "notation": "A star marks what is bound to the surface.", "surface": "a free monolayer of h-BN", "molecules": ["H₂O, water"], "series": [{"series": "on several surfaces: H₂O dissociates at a bond to H", "what_changes": "the surface", "here": "a free monolayer of h-BN"}, {"series": "on a free monolayer of h-BN: HY dissociates at a bond to H", "what_changes": "the molecule HY", "here": "H₂O"}], "method": {"slab": "The sheet has the bulk crystal's lattice, and one atom is held so that it can't drift. The cell has r²SCAN+rVV10's own lattice constants. For this record DFT relaxed all but the 1 held atoms of the slab's 50 (B₂₅N₂₅), in a periodic cell of 12.50 by 12.50 Å at 120° (1.35 nm²) that is 17.5 Å high. Any DFT that went into making the slab beforehand, as for its lattice constants, was done in our DFT code, another plane-wave PAW code.", "dft": "Plane-wave PAW DFT in VASP 6.6.1, with a cutoff of 500 eV, the Γ point alone, Gaussian smearing of 0.01 eV and a dipole correction. Each gas is one molecule in a box, at the same cutoff. The PAW datasets are VASP's B_GW, H_GW, N_GW_new and O_GW_new, whose projectors are applied in real space on slabs. Structures were converged on r²SCAN+rVV10's own forces, to 0.03 eV/Å unless a doubt says otherwise, by our optimiser, in which a learned potential only chooses the next point. Each energy is then a single point from a fresh start, with its total moment held at a whole number. Where a closed shell on a slab had orbitals that polarise easily, or a narrow gap, a start with opposed moments was tried too, and a triplet if that won, if the gap was narrow or, in r²SCAN+rVV10, if one atom had filled and empty levels close together. A molecule with a small gap was tried at other total moments. Other methods began from r²SCAN+rVV10's moments, and on a slab kept an open shell's total. The lowest state is given, and that search can miss a lower one. The values in HSE06-D3(BJ), rev-vdW-DF2 and RPBE are such single points on r²SCAN+rVV10's structures, and not those methods' own minima or saddles. RPBE has no dispersion term, so can put a state that dispersion binds, as it does a large adsorbed molecule, far too high. Short launches in RPBE start each run, seed its spins, and print the charges of r²SCAN+rVV10's orbitals, which they then hold still. Their energies and forces, of which VASP can warn, aren't used.", "search": "Paths were searched with the potential PET-MAD (PET-MAD-S 1.6, learned from r²SCAN without spin), with D3(BJ) added. From 3 choices of reacting atoms it relaxed 190 poses with the bonds half made, tried to climb from 5 of them to saddles, and drove the bonds from 20 other starts, and found 22 paths, repeats included. The choices were of these sorts: with the molecule's H brought to an N atom bonded to three B, and its O to a B atom bonded to three N, across the bond between those; with the molecule's H brought to an N atom bonded to three B, and its O to a B atom bonded to three N. A second learned potential made 121 further searches for saddles and relaxed 200 poses of the adsorbed gas. 2 of the lowest paths were then tried in DFT. The record gives one that runs downhill from the gas if there is one, and otherwise the lowest, preferring those without side reactions. Each saddle has a negative curvature in DFT, and was followed down on both sides. A lower path, or another reaction altogether, may exist. Any barrier between the gas and the path's start wasn't searched for in DFT.", "zero_point_terms": "They are harmonic, from the vibrations of 8 atoms at and around the reacting bonds, with all the others held. Each is for r²SCAN+rVV10's own states, and needn't suit a method whose value is between others. DFT's are from central differences of 0.03 Å, which soften the turning of an X–H, so that a free H₂'s or HF's reads up to about 200i cm⁻¹. "}, "known_errors": ["This sort of step missed our check against measurements. Against 2 measured activation energies of water's and methanol's sticking on Si(001), with zero-point terms added, r²SCAN+rVV10 was off by 0.45 eV on average (123% of their mean size), and too low in each. On the same structures the error was 0.27 eV (74%) in HSE06-D3(BJ), 0.33 eV (92%) in rev-vdW-DF2, 0.15 eV (40%) in RPBE. An apparent activation energy of sticking is only a rough measure of the saddle's energy from the gas. No precursor was checked. These checks, and any counts of repeated searches, are from calculations in our DFT code, another code. On our DFT code's structures for 81 cases, VASP's barriers and energies differed from that code's by a mean 0.016 eV in r²SCAN+rVV10 (1.4% of their mean size), by 0.009 eV or less in HSE06-D3(BJ) and RPBE (under 1%), and by 0.031 eV in rev-vdW-DF2 (3%). In the 38 quickest of 64 cases that were repeated whole, r²SCAN+rVV10's values differed by a median 0.013 eV (1%). But three of those searches ended with another path or site, and had values up to fourfold, or 1.5 eV, apart.", "In 97 random steps of this kind, searched with one potential, a second search with twice the tries found a path more than 0.1 eV lower, or one with no barrier, in 16, where barriers averaged 0.9 eV. Three slower ones hadn't ended, and neither search can find a mechanism that wasn't among its routes.", "In our DFT code, a finer k-mesh moved barriers and reaction energies by under 0.01 eV on average (under 1%), and by 0.17 eV at most.", "Energies are electronic ones, extrapolated to no smearing, with no zero-point, thermal or entropy terms and no spin–orbit coupling. They hold for this slab and coverage, and the slab's size wasn't varied for this case."], "reacting_bonds": {"site_and_mechanism": "with the molecule's H brought to an N atom bonded to three B, and its O to a B atom bonded to three N, across the bond between those", "bonds_to_form": ["H52–N27", "O51–B7"], "bonds_to_break": ["H52–O51"], "bonds_free_to_break_or_stay": ["N27–B7"]}, "outcome": "One saddle was found on the path.", "values": [{"quantity": "barrier", "definition": "The energy of the saddle less that of the path's start.", "eV": {"r²SCAN+rVV10": 1.53, "HSE06-D3(BJ)": 1.59, "rev-vdW-DF2": 1.45, "RPBE": 1.69}, "agreement": "The slab's 3 methods with dispersion span 0.14 eV, or 9% of r²SCAN+rVV10's value.", "zero_point_term_to_add_eV": {"r²SCAN+rVV10": -0.04}}, {"quantity": "saddle's energy from the gas", "definition": "The energy of the saddle less that of the reactants apart. It's negative where the saddle lies below the gas's level.", "eV": {"r²SCAN+rVV10": 1.38, "HSE06-D3(BJ)": 1.46, "rev-vdW-DF2": 1.32, "RPBE": 1.72}, "agreement": "The slab's 3 methods with dispersion agree on the sign, and span 0.14 eV, or 10% of r²SCAN+rVV10's value. RPBE, without dispersion, has the same sign as r²SCAN+rVV10.", "zero_point_term_to_add_eV": {"r²SCAN+rVV10": -0.01}}, {"quantity": "reverse barrier", "definition": "The energy of the saddle less that of the path's end.", "eV": {"r²SCAN+rVV10": 0.28, "HSE06-D3(BJ)": 0.31, "rev-vdW-DF2": 0.26, "RPBE": 0.3}, "agreement": "The slab's 3 methods with dispersion span 0.05 eV, or 18% of r²SCAN+rVV10's value.", "zero_point_term_to_add_eV": {"r²SCAN+rVV10": -0.11}}, {"quantity": "largest rise", "definition": "Each method's own largest rise from one state to a later one, between the reactants and the products, among the states that it calculated. In r²SCAN+rVV10 it's from the path's start to the saddle.", "eV": {"r²SCAN+rVV10": 1.53, "HSE06-D3(BJ)": 1.59, "rev-vdW-DF2": 1.45, "RPBE": 1.72}, "agreement": "The slab's 3 methods with dispersion span 0.14 eV, or 9% of r²SCAN+rVV10's value.", "zero_point_term_to_add_eV": {"r²SCAN+rVV10": -0.04}}, {"quantity": "adsorption energy", "definition": "The energy of the path's start less that of the reactants apart. It's negative where the gas binds, before it reacts. Only places near the reacting sites were searched.", "eV": {"r²SCAN+rVV10": -0.15, "HSE06-D3(BJ)": -0.13, "rev-vdW-DF2": -0.14, "RPBE": 0.03}, "agreement": "The slab's 3 methods with dispersion agree on the sign, and span 0.02 eV, or 13% of r²SCAN+rVV10's value.", "zero_point_term_to_add_eV": {"r²SCAN+rVV10": 0.03}}, {"quantity": "reaction energy", "definition": "The energy of the path's end less that of the reactants apart. It's negative where the step releases energy. The product is the minimum in which this path ends, and may not be the lowest.", "eV": {"r²SCAN+rVV10": 1.09, "HSE06-D3(BJ)": 1.15, "rev-vdW-DF2": 1.06, "RPBE": 1.43}, "agreement": "The slab's 3 methods with dispersion agree on the sign, and span 0.09 eV, or 8% of r²SCAN+rVV10's value. RPBE, without dispersion, has the same sign as r²SCAN+rVV10.", "zero_point_term_to_add_eV": {"r²SCAN+rVV10": 0.1}}], "rate_constants": {"about": "log₁₀ of rates in s⁻¹ over one saddle at one site, by harmonic transition-state theory. Each takes its method's energies, and r²SCAN+rVV10's quantum vibrations of the atoms that the zero-point terms cover, with those under 50 cm⁻¹ raised to that. The spread is that of the methods with dispersion. It isn't the whole error, since tunnelling, other paths, anharmonic motion and the other atoms' entropy are left out. None is given where a barrier is too low for the theory, or from a molecule that the method binds by under 3kT. They haven't been checked against measurements, and aren't rates of growth or etching.", "tables": [{"of": "From the gas over the saddle. It's for a free site and an ideal gas at 1 Torr, and holds while adsorbed molecules mostly desorb again. None is given where they would mostly fill the site.", "rates": [{"celsius": 100, "log10_per_second": {"r²SCAN+rVV10": -16.4, "HSE06-D3(BJ)": -17.5, "rev-vdW-DF2": -15.6, "RPBE": -21.0}, "spread_in_decades": 1.9}, {"celsius": 200, "log10_per_second": {"r²SCAN+rVV10": -12.5, "HSE06-D3(BJ)": -13.4, "rev-vdW-DF2": -11.9, "RPBE": -16.2}, "spread_in_decades": 1.5}, {"celsius": 300, "log10_per_second": {"r²SCAN+rVV10": -10.0, "HSE06-D3(BJ)": -10.8, "rev-vdW-DF2": -9.5, "RPBE": -13.1}, "spread_in_decades": 1.3}, {"celsius": 400, "log10_per_second": {"r²SCAN+rVV10": -8.3, "HSE06-D3(BJ)": -8.9, "rev-vdW-DF2": -7.8, "RPBE": -10.9}, "spread_in_decades": 1.1}]}, {"of": "From the path's start over the saddle. The molecule can desorb instead, so this doesn't rank gases by how readily they react.", "rates": [{"celsius": 100, "log10_per_second": {"r²SCAN+rVV10": -9.7, "HSE06-D3(BJ)": null, "rev-vdW-DF2": -8.7, "RPBE": null}}]}, {"of": "Backwards from the path's end over the saddle.", "rates": [{"celsius": 100, "log10_per_second": {"r²SCAN+rVV10": 10.3, "HSE06-D3(BJ)": 9.9, "rev-vdW-DF2": 10.6, "RPBE": 10.1}, "spread_in_decades": 0.7}, {"celsius": 200, "log10_per_second": {"r²SCAN+rVV10": 10.8, "HSE06-D3(BJ)": 10.5, "rev-vdW-DF2": 11.0, "RPBE": 10.6}, "spread_in_decades": 0.5}, {"celsius": 300, "log10_per_second": {"r²SCAN+rVV10": 11.2, "HSE06-D3(BJ)": 10.9, "rev-vdW-DF2": 11.3, "RPBE": 11.0}, "spread_in_decades": 0.4}, {"celsius": 400, "log10_per_second": {"r²SCAN+rVV10": 11.4, "HSE06-D3(BJ)": 11.2, "rev-vdW-DF2": 11.6, "RPBE": 11.3}, "spread_in_decades": 0.4}]}]}, "notes": ["A separate search over sites and conformers found no product of this equation alone that lies more than 0.05 eV below this path's.", "HSE06-D3(BJ)'s exact exchange is on VASP's coarser grid (PRECFOCK = Fast). "], "states": {"about": "All of these are r²SCAN+rVV10's, unless a key names another method. An atom's number is its place in the cell, and a bonded neighbour is any atom within about 1.3 times the sum of the covalent radii, which at a saddle can be a mere contact. Energies count from the surface before the step, with any arriving gas far away. An imaginary wavenumber is from DFT's curvature along a direction that the optimiser's model gave, so its size is roughly a lower limit. Stiff vibrations are the harmonic ones above 1300 cm⁻¹, of the atoms around the reacting bonds alone. A slab's gap and edges are those of the whole thin slab at its k-points, surface states and underside included, so they aren't the material's own. Where a molecule has no bound empty level, its LUMO is a state of its box. The dipole is the whole cell's, and is positive where its positive end is on top. Bader's charges are from VASP's smooth valence density, in basins that critic2 found, and in tests lay up to 0.23 e from those of our DFT code (about 6% of Si's, and 10% of H's). ", "in_order": [{"state": "the surface before the step", "is": "a minimum", "lengths_Å": {"N27–B7": 1.44}, "stiff_vibrations_per_cm": [1346, 1361], "bonded_neighbours_Å": {"B7": "N32 1.44, N33 1.44, N27 1.44", "N27": "B1 1.44, B2 1.44, B7 1.44"}, "bader_charges_e": {"B7": 2.26, "N27": -2.26}, "gap_eV": {"r²SCAN+rVV10": 5.59, "HSE06-D3(BJ)": 6.08}, "band_edges_from_the_vacuum_eV": {"r²SCAN+rVV10": {"highest_filled": -6.42, "lowest_empty": -0.83}, "HSE06-D3(BJ)": {"highest_filled": -7.01, "lowest_empty": -0.93}}, "dipole_e_Å": 0.0}, {"state": "the arriving gas", "is": "a molecule of H₂O", "lengths_Å": {"H52–O51": 0.96}, "stiff_vibrations_per_cm": [1629, 3778, 3882], "bonded_neighbours_Å": {"O51": "H52 0.96, H53 0.96", "H52": "O51 0.96"}, "bader_charges_e": {"O51": -1.25, "H52": 0.62}, "homo_lumo_gap_eV": {"r²SCAN+rVV10": 7.19, "HSE06-D3(BJ)": 7.95}}, {"state": "the path's start", "is": "a minimum", "energy_eV": -0.15, "lengths_Å": {"H52–N27": 2.21, "O51–B7": 3.41, "H52–O51": 0.97, "N27–B7": 1.45}, "stiff_vibrations_per_cm": [1336, 1365, 1624, 3717, 3846], "bonded_neighbours_Å": {"B7": "N33 1.44, N32 1.44, N27 1.45", "N27": "B1 1.45, B7 1.45, B2 1.45", "O51": "H53 0.96, H52 0.97", "H52": "O51 0.97"}, "bader_charges_e": {"B7": 2.26, "N27": -2.26, "O51": -1.26, "H52": 0.63, "sum over the atoms from the gas": -0.02}, "gap_eV": {"r²SCAN+rVV10": 5.55, "HSE06-D3(BJ)": 6.04}, "dipole_e_Å": -0.12}, {"state": "the saddle", "is": "a saddle", "energy_eV": 1.38, "lengths_Å": {"H52–N27": 1.21, "O51–B7": 1.62, "H52–O51": 1.34, "N27–B7": 1.59}, "angles_deg": {"O51–H52–N27": 128, "B7–N27–H52": 72, "H52–O51–B7": 69, "N27–B7–O51": 91}, "imaginary_wavenumber_per_cm": 1066, "stiff_vibrations_per_cm": [1391, 1795, 3784], "bonded_neighbours_Å": {"B7": "N33 1.48, N32 1.49, N27 1.59, O51 1.62", "N27": "H52 1.21, B1 1.47, B2 1.47, B7 1.59", "O51": "H53 0.96, B7 1.62", "H52": "N27 1.21"}, "bader_charges_e": {"B7": 2.3, "N27": -2.14, "O51": -1.33, "H52": 0.55, "sum over the atoms from the gas": -0.15}, "gap_eV": {"r²SCAN+rVV10": 5.19, "HSE06-D3(BJ)": 5.7}, "dipole_e_Å": 0.05}, {"state": "the path's end", "is": "a minimum", "energy_eV": 1.09, "lengths_Å": {"H52–N27": 1.04, "O51–B7": 1.47, "H52–O51": 1.94, "N27–B7": 1.64}, "stiff_vibrations_per_cm": [3250, 3832], "bonded_neighbours_Å": {"B7": "O51 1.47, N32 1.52, N33 1.52, N27 1.64", "N27": "H52 1.04, B2 1.52, B1 1.52, B7 1.64", "O51": "H53 0.96, B7 1.47", "H52": "N27 1.04"}, "bader_charges_e": {"B7": 2.32, "N27": -2.0, "O51": -1.44, "H52": 0.5, "sum over the atoms from the gas": -0.32}, "gap_eV": {"r²SCAN+rVV10": 4.73, "HSE06-D3(BJ)": 5.43}, "dipole_e_Å": -0.04}]}, "structures": {"about": "Positions in Å of the reacting groups and the atoms that hold them, with the vacuum along +z. The slab is periodic in its plane, so two bonded atoms may be printed a cell apart. The minima and saddles are r²SCAN+rVV10's.", "the path's start": "B1 0.00 1.44 6.03; B2 -1.25 3.62 6.02; B7 1.26 3.62 6.02; N27 0.00 2.89 6.05; N32 2.50 2.89 6.03; N33 1.25 5.06 6.01; O51 -0.08 3.35 9.14; H52 0.01 2.99 8.26; H53 0.30 2.69 9.72", "the saddle": "B1 0.00 1.44 6.03; B2 -1.27 3.65 6.03; B7 1.33 3.69 6.49; N27 -0.04 2.89 6.31; N32 2.54 2.91 6.09; N33 1.27 5.10 6.05; O51 1.16 3.65 8.10; H52 0.17 2.99 7.49; H53 1.82 3.07 8.50", "the path's end": "B1 0.00 1.44 6.03; B2 -1.29 3.68 6.03; B7 1.35 3.71 6.65; N27 -0.06 2.90 6.44; N32 2.52 2.93 6.08; N33 1.26 5.12 6.07; O51 1.34 3.72 8.12; H52 -0.23 2.80 7.46; H53 2.14 4.10 8.49"}, "run_times": ["search for the step's paths with the learned potential PET-MAD and D3(BJ) (53 atoms): 1,019 s on 16 vCPUs (AMD EPYC).", "first guesses at the step's saddles with the learned potential PET-MAD and D3(BJ) (53 atoms): 109 s on 16 vCPUs (AMD EPYC).", "searches for saddles and their ends with a learned potential, and not DFT, 3 runs (53 atoms): 2 to 139 s each on one shared H100.", "turning groups about their bonds, with no energies: 2 s on 4 vCPUs (AMD EPYC).", "relaxations with a learned potential, and not DFT, 2 runs (53 atoms): 13 to 33 s each on one shared H100.", "checks of the proposed structures with the learned potential PET-MAD and D3(BJ), 2 runs (53 atoms): 16 to 48 s each on 8 vCPUs (AMD EPYC, Intel Xeon).", "r²SCAN+rVV10 relaxation in VASP, with the learned potential PET-MAD choosing the steps, 5 runs (50 to 53 atoms): 158 to 266 s each on 32 vCPUs (AMD EPYC, Intel Xeon).", "r²SCAN+rVV10 single point in VASP, after a rough start in RPBE, 8 runs (50 to 53 atoms): 143 to 222 s each on 32 vCPUs (AMD EPYC, Intel Xeon).", "r²SCAN+rVV10 relaxation of a molecule in VASP, with the learned potential PET-MAD choosing the steps (3 atoms): 92 s on 8 vCPUs (Intel Xeon).", "r²SCAN+rVV10 single point of a molecule in VASP, after a rough start in RPBE (3 atoms): 86 s on 8 vCPUs (Intel Xeon).", "r²SCAN+rVV10 search for saddles and their ends in VASP, with the learned potential PET-MAD choosing the steps (53 atoms): 1,187 s on 32 vCPUs (AMD EPYC).", "search for the lowest product with the learned potential PET-MAD and D3(BJ) (53 atoms): 128 s on 16 vCPUs (Intel Xeon).", "rev-vdW-DF2 single point of a molecule in VASP, after a rough start in RPBE (3 atoms): 31 s on 8 vCPUs (AMD EPYC).", "RPBE single point of a molecule in VASP, after a rough start in RPBE (3 atoms): 17 s on 8 vCPUs (AMD EPYC).", "HSE06-D3(BJ) single point of a molecule in VASP, after a rough start in RPBE (3 atoms): 25 s on 8 vCPUs (AMD EPYC).", "rev-vdW-DF2 single point in VASP, after a rough start in RPBE, 4 runs (50 to 53 atoms): 89 to 172 s each on 16 vCPUs (AMD EPYC, Intel Xeon).", "RPBE single point in VASP, after a rough start in RPBE, 4 runs (50 to 53 atoms): 64 to 73 s each on 16 vCPUs (AMD EPYC, Intel Xeon).", "HSE06-D3(BJ) single point in VASP, after a rough start in RPBE, 4 runs (50 to 53 atoms): 92 to 135 s each on 32 vCPUs (AMD EPYC, Intel Xeon).", "r²SCAN+rVV10 force constants by finite differences in VASP, 4 runs (50 to 53 atoms): 818 to 1,690 s each on 32 vCPUs (AMD EPYC, Intel Xeon).", "r²SCAN+rVV10 force constants by finite differences in VASP (3 atoms): 363 s on 8 vCPUs (AMD EPYC)."]}